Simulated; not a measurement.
{"fragment": "Cl", "formula": "Cl", "covered_by": "PF3*, 2 in the cell, or 1.8 a nm²", "face": "CoSi₂(111)", "about": "Part of a network of reactions for the thermal atomic layer deposition of CoSi2 on itself. The slab was cut from the crystal at rev-vdW-DF2's lattice (a = 5.349 Å), and is 10.7 Å thick, with its lowest 50% of atoms held and Si outermost. In rev-vdW-DF2 it had the lowest surface energy of 18 endings of 9 low-index faces that aren't polar, each in its smallest cell, at chemical potentials midway between those of the film's equilibria with its two neighbouring solids. In rev-vdW-DF2's tests of this slab with Cl, CO and an adatom, a finer k-mesh than the energies' moved an energy of adsorption by up to 0.02 eV (1.6%), a wider cell (where the site was the same) by 0.01 eV (1.2%), and more held layers by 0.09 eV (7.5%), where the percentages are of those energies' mean size.", "method": "Plane-wave PAW DFT in our DFT code. rev-vdW-DF2 made the structures and vibrations, from starts that learned potentials proposed, and r²SCAN+rVV10, optB88-vdW and RPBE are single points on those structures. optB88-vdW is close kin to rev-vdW-DF2, so their agreement shows little. RPBE has no dispersion, so it binds large fragments too weakly, to the slab and to each other. A star marks what is adsorbed. Energies are electronic, with no zero-point energy unless they say so. PET-MAD ran with D3 dispersion. The slab is Co36Si72, with its lowest 54 atoms held, in a cell of 1.12 nm² by 27.5 Å, with a dipole correction. Its k-mesh is 2×2 shifted for structures and 3×3 shifted for energies, which are extrapolated from a Gaussian smearing of 0.2 eV. Each energy had a search for lower electronic states. rev-vdW-DF2's also tested for a magnet, and the other methods have spin only where it found one. In a bond or a structure the slab's atoms are marked (s) and the layer's (l), and z is from the slab's highest atom under the layer alone. Atoms count as bonded within 1.22 times the sum of their covalent radii plus 0.1 Å, and hollows of different stacking aren't told apart. Wavenumbers are with the slab held still, so by the reduced mass the stretch of a bond to one of its atoms is too low, by up to about half where that atom is much the lighter. The layer is held still too, so the stretch of a heavy atom's bond to one of its light atoms can be several times too low. The layer's copies are spectators, and whatever the equation names is added to them. Every structure has that same count, which stay whole on the slab but are arranged anew, and its energy is taken against the layer alone, as its own search arranged it, which needn't be the lowest way. What is added can squeeze the spectators into the rest of a small cell, which can cost more than on a wide face at this coverage. Only a metal atom that is added, bare or in a complex, may bond to spectators, and not if one of its ligands is their like. Any other bond to one counts as another species, and so as another step. Whether such a layer would form, or last at a process's temperature, isn't tested here.", "the_layer_alone_in_rev-vdW-DF2": {"copies_by_their_bonds": {"P to 1 Co": 2}}, "known_errors": ["Against 9 binding energies of H, O and small molecules on Ru, Rh and Ir, derived from measurements, the mean absolute error was 0.33 eV (29% of the mean size) in rev-vdW-DF2, 0.49 (43%) in r²SCAN+rVV10, 0.33 (29%) in optB88-vdW and 0.29 (25%) in RPBE. In rev-vdW-DF2, all of them were too strong. RPBE's error is mostly that of NH₃ and two alkanes, which it binds too weakly or not at all. In rev-vdW-DF2, 7 differences between them of over 0.2 eV (0.61 on average) were 25% off, and 100% had the right sign. So rev-vdW-DF2 missed our pass mark (0.2 eV and 25%, with differences under 50% off and 85% right in sign). Trends between faces are barely tested. No measured case had a halogen, a precursor or a large ligand, or was on Mo or a compound.", "That check is of clean faces. Among spectators only two values were checked, water's binding among O on Ru and CO's barrier to burning among O on Rh (with 0.44 of a layer, against the measured 0.5), and the mean absolute error was 0.18 eV (20% of the mean size) in rev-vdW-DF2, 0.33 (37%) in r²SCAN+rVV10, 0.18 (21%) in optB88-vdW and 0.27 (30%) in RPBE. These are too few for a pass.", "A lower arrangement may exist. A fragment that is no step's reactant has seldom had such a start.", "Of 161 random states and tops on covered faces, a search twice as long from another seed found one lower by over 0.1 eV for 29 (18%), by 1.12 eV at most, and only a higher one for 25. It found one for 1 of the 2 that had none.", "In 14 random cases with no spin in the narrower cells, VASP's r²SCAN+rVV10 gave the saddles' heights over their two ends within 0.008 eV of this program's on average (1.0% of their mean size), and 0.04 eV at worst."], "search": "The learned potential PET-MAD relaxed 65 starts, and then 32 changes to the lowest. Another learned potential relaxed the lowest again. DFT relaxed 4 of the proposed structures.", "reaction": "Cl(g) → Cl*", "its_energy_eV": {"covered": {"rev-vdW-DF2": -3.17, "r²SCAN+rVV10": -3.2, "optB88-vdW": -3.17, "RPBE": -2.74, "range": "0.46 eV, 15% of their mean size (0.03 eV without RPBE)", "signs": "agree"}, "clean": {"rev-vdW-DF2": -3.22, "r²SCAN+rVV10": -3.37, "optB88-vdW": -3.16, "RPBE": -2.75}}, "rise_from_the_clean_face_eV": {"rev-vdW-DF2": 0.05, "r²SCAN+rVV10": 0.17, "optB88-vdW": -0.01, "RPBE": 0.01, "range": "0.18 eV, of values near zero (0.18 eV without RPBE)", "signs": "too near zero to tell"}, "in_rev-vdW-DF2": {"bonded": "Cl to 1 Si", "bonded_on_the_clean_face": "Cl to 1 Co and 1 Si", "bonds_to_the_slab_Å": {"Cl1–Si(s)": [2.1]}, "bader_charge_e": -0.71, "work_function_eV": {"the_layer_alone": 5.28, "with_it": 5.45}, "to_the_nearest_spectators_Å": ["Cl1–F(l) 3.23", "Cl1–F(l) 4.89"], "structure_Å": "Cl1 0.00 0.00 2.19; Si(s) 0.00 0.11 0.10; F(l) 0.00 3.20 2.62; F(l) -4.49 1.90 2.58"}, "run_times": ["a search for a fragment's layers with the learned potential PET-MAD (144 atoms): 6,274 s on 16 vCPUs (AMD EPYC).", "anneals by molecular dynamics, and relaxations with a learned potential, and not DFT (116 atoms): 152 s on one shared H100.", "relaxations with a learned potential, and not DFT, 2 runs (116 to 117 atoms): 1 to 2 s each on one shared H100.", "rev-vdW-DF2 relaxation of a slab in our DFT code, 7 runs (116 to 117 atoms): 50 to 222 s each on 16 vCPUs (AMD EPYC, Intel Xeon).", "rev-vdW-DF2 single point on a slab in our DFT code, with a search for lower electronic states, 4 runs (116 to 117 atoms): 21 to 475 s each on 16 vCPUs (AMD EPYC, Intel Xeon).", "a search for a fragment's poses with the learned potential PET-MAD (109 atoms): 85 s on 16 vCPUs (AMD EPYC).", "a search for a fragment's poses among spectators with the learned potential PET-MAD (117 atoms): 345 s on 16 vCPUs (Intel Xeon).", "r²SCAN+rVV10 single point on a slab in our DFT code, with a search for lower electronic states, 2 runs (116 to 117 atoms): 209 to 404 s each on 16 vCPUs (AMD EPYC, Intel Xeon).", "optB88-vdW single point on a slab in our DFT code, with a search for lower electronic states, 2 runs (116 to 117 atoms): 100 to 118 s each on 16 vCPUs (AMD EPYC, Intel Xeon).", "RPBE single point on a slab in our DFT code, with a search for lower electronic states, 2 runs (116 to 117 atoms): 58 to 64 s each on 16 vCPUs (AMD EPYC, Intel Xeon).", "rev-vdW-DF2 force constants of an adsorbate by finite differences in our DFT code (117 atoms): 141 s on 16 vCPUs (Intel Xeon)."]}